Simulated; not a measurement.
{"defect": "Ga in place of Si", "place": "2.0 Å into the amorphous SiO₂ from interface 1, the Ga face, (0001), of GaN under SiO₂", "stack": "SiO₂ on the polar faces of GaN", "series": ["Ga on the Si site of amorphous SiO₂ in a stack of SiO₂ on the polar faces of GaN, by its depth at interface 1, the Ga face, (0001), of GaN under SiO₂"], "model": "The clean cell has 266 atoms and is 11.5 × 11.5 Å in the plane. It repeats 12 Å of GaN and 13 Å of amorphous SiO₂, with no vacuum. In the plane the GaN has r²SCAN's lattice constant (a = 3.184 Å). The film is one small, fully bonded network of about 2.3 g/cm³, which stands in for the glass. Interface 1 has 12 Ga–O bonds to the film. Interface 2 has seven N–Si and four N–Ga bonds to the film, with four Ga atoms in the film beside it. Both faces' bonding was chosen by counting electrons, to fill every bond and to offset the crystal's polarisation. The cell has one threefold Ga atom and three threefold O atoms. The cell is one of 48 networks that were annealed by switching bonds under a model of springs, with six H atoms on chosen sorts of site. The learned potential PET-MAD relaxed the lowest, and r²SCAN chose among eight for a low energy, a clean gap, a small field in the channel and a usual density. The cell was aged until 47 anneals and pushes with PET-MAD proposed nothing that r²SCAN put 0.01 eV lower. r²SCAN then relaxed its atoms and its period. A real interface has many local structures, and this is only one.", "method": "Plane-wave PAW DFT in our DFT code, with waves that fade out about a cutoff of 510 eV and end at 561, the one k-point (¼, ¼, ¼) and 0.01 eV of Gaussian smearing. The meta-GGA r²SCAN and the screened hybrid HSE06 each relaxed all the atoms, at a fixed lattice. The learned potential PET-MAD, which knows no charge, relaxed 48 starts near this site and proposed 16 forms. Rough neutral single points, and then the relaxed states' orbitals, suggested which charges could be stable with the Fermi level between about -1.0 and 4.8 eV on HSE06's scale below. No charge past ±4 was tried, nor past ±2 in a cell that differs from the clean one only by an O atom or an added H. r²SCAN relaxed the likeliest forms, and some that were built by rule, with the charge +3, +2, +1, 0 or −1. In each charge that it held, it also relaxed any new form among the lowest two that another learned potential found from those forms and 32 or more distortions. That search had two rounds, whose starts and forms are counted together, repeats included. The second had more and other distortions, and handed up to twice as many forms to r²SCAN. HSE06 relaxed the lowest of them and further starts, with the charge +1, 0 or −1. Each charge's lowest state was then solved again, in every functional, with a free spin and a search for lower electronic states. A charge counts only if it stays at the defect. Its periodic images are removed by this study's own solution of Komsa and Pasquarello's model, with a Gaussian charge and a fitted dipole between layers of calculated permittivity, lined up at the far atoms. As a check, HSE06 relaxed each state again in a cell of twice the area, without that search. A layer's band edges are calculated apart, in the same functional on a k-mesh, and lined up by the potential at its inner atoms. They are the bulk material's, and lack a thin layer's confinement, though a monolayer's are those of the lone sheet. A crystal's have r²SCAN's shift from spin–orbit coupling, which nothing else has, and a glass's lie in the tails of its bands. No energy has vibrations or temperature.", "known_errors": "Against 10 measured levels of dangling bonds at Si and SiC under SiO₂, HSE06 was 0.58 eV off on average (28% of the gap). That failed our check, as it did no better between like cases than predicting no change. On Si its +1/0 levels were on average 0.31 eV too low (28%), and its 0/−1 levels 0.13 eV too high (12%). On SiC those of a C adatom over a second-layer C, which may not be the measured centre, were 2.01 eV too high (62%). On the hollow site, which was tried afterwards, its +1/0 level was 0.43 eV too low (13%), and its 0/−1 level 0.92 eV too high (28%). Against 46 measured levels of main-group defects in bulk crystals, placed in the middle of such stacks' channels, HSE06 gave a value for 43, and was 0.13 eV off on average (7% of the gap). That missed our marks, but beat predicting no change between like cases. Against 24 measured levels of transition metals placed likewise, HSE06 was 0.18 eV off on average (13% of the gap). That passed our check. Against 9 measured levels in insulators, which are less surely assigned, HSE06 gave a value for 7, and was 0.54 eV off on average (8% of the insulator's calculated gap), mostly too low. That missed our marks, but beat predicting no change between like cases. Against 36 measured valence offsets at insulators, HSE06 was 0.73 eV off on average (36% of their size), mostly too low. That missed our marks, but beat predicting no change between like cases. HSE06's isotropic hyperfine couplings were a median of 22% from 9 measured ones. That missed our marks, but beat predicting no change between like cases. This stack's HSE06 barrier for holes from GaN into amorphous SiO₂, at its (0001) face, is 1.16 eV (53%) under the median of 4 laboratories' measurements, which span 1.4 eV. This stack's HSE06 barrier for holes from GaN into amorphous SiO₂, at its (000-1) face, is 1.60 eV (60%) under the median of 2 laboratories' measurements, which span 1.1 eV. This stack's HSE06 barrier for electrons from GaN into amorphous SiO₂, at its (0001) face, is 0.31 eV (11%) over one laboratory's measurement. This stack's HSE06 barrier for electrons from GaN into amorphous SiO₂, at its (000-1) face, is 1.10 eV (52%) over one laboratory's measurement. A 4×4 k-mesh moved r²SCAN's formation energies of seven defects by up to 0.03 eV (about 1%) in a stack on Si that is 12 Å wide, and a Si vacancy's by 0.18 eV (about 5%) in one of 11 Å. The search for forms had one round unless the method says two, and it can miss a lower one, above all in a glass. After one round, a harder search put some charge over 0.1 eV lower in r²SCAN in 18 of 70 random defects, by 0.55 eV on average (19% of those formation energies) and up to 1.3. After two, a third round did so in 8 of 50 others, by 0.47 eV on average (23% of those formation energies) and up to 1.0. A state with fewer than two unpaired electrons had our DFT code's light search for lower electronic states, and its standard one lowered none of 180 such states. In 139 defects, VASP's r²SCAN levels on the same structures differed by 0.02 eV on average (0.8% of the first layer's HSE06 gap).", "notes": ["In HSE06's charge +1 the stack's own anions have bonded to each other (O238–O261), which takes two holes. A level that makes such a bond may be the stack's own, and the search reaches it beside only some defects.", "The defect may have further levels in its own layer's wider gap, since a charge whose orbital lies in the bands of GaN can't be kept on it here."], "conventions": "Edges, levels and orbitals count from each functional's own valence edge of GaN, where that layer comes nearest to the defect. A formation energy has the Fermi level there, and exchanges atoms with α-Ga and Si. A solid element has its r²SCAN structure, a dense k-mesh, and no spin unless it's Cr, Mn, Fe, Co or Ni. A hybrid's energy for a metal is a doubtful zero, as the program often warned there of an unstable state, and its search lowered Co and Ni by 0.1 to 0.3 eV an atom. Atoms keep their numbers in the clean stack. The near atoms' places count from the defect's centre, with z across the layers. Each is at its periodic image nearest that, so a bond may cross the cell's edge. An IAO charge is an atom's charge in our DFT code's intrinsic atomic orbitals. A distortion includes any shift of whole layers against each other, which so small a cell can exaggerate.", "the_site_in_the_clean_stack_in_HSE06": {"atoms": [{"atom": "Si185", "bonds_angstrom": ["O 1.606", "O 1.615", "O 1.627", "O 1.668"], "bond_angles_degrees": [106.3, 106.4, 109.3, 109.5, 112.0, 113.0], "iao_charge": 1.78}]}, "band_edges_eV": {"HSE06": {"GaN": {"valence": 0.0, "conduction": 3.21}, "amorphous SiO₂": {"valence": -1.05, "conduction": 6.42}}, "HISS": {"GaN": {"valence": 0.0, "conduction": 4.06}, "amorphous SiO₂": {"valence": -1.33, "conduction": 7.21}}, "TASK": {"GaN": {"valence": 0.0, "conduction": 3.11}, "amorphous SiO₂": {"valence": -0.92, "conduction": 7.57}}, "r²SCAN": {"GaN": {"valence": 0.0, "conduction": 2.36}, "amorphous SiO₂": {"valence": -0.76, "conduction": 5.6}}, "G₀W₀ from HSE06, in the bulk crystal, on HSE06's scale, with no like correction to the defect's levels": {"known_error": "G₀W₀'s edges aren't shown to be better than the hybrids'. It has no vertex terms or vibrations, its gap of Si is 1.41 eV, or 26% over the 1.12 measured at room temperature, and a start from r²SCAN made seven crystals' gaps 6 to 15% narrower.", "GaN": {"valence": -0.8, "conduction": 3.11}}}, "lowest held charges as the Fermi level rises through the gap of GaN": {"HSE06": ["+1", "0", "−1"], "HISS": ["+1", "0", "−1"], "TASK": ["0", "−1"], "r²SCAN": ["0", "−1"]}, "charge_transition_levels": [{"charges": "+1/0", "eV": {"HSE06": 0.47, "HISS": 0.77, "TASK": -0.63}, "against GaN": {"in the gap": ["HSE06", "HISS"], "under the valence edge": ["TASK"]}, "in_HSE06": {"both_charges_can_be_the_lowest": true, "mass_weighted_distortion_angstrom_root_u": 4.7, "note": "The two charges differ in their bonds, so the distortion and any relaxation energy include that rebonding, which may have a barrier.", "from the edges of GaN, eV": {"over_valence": 0.47, "under_conduction": 2.74}, "from the edges of amorphous SiO₂, eV": {"over_valence": 1.52, "under_conduction": 5.95}, "eV in a cell of twice the area": 0.44}}, {"charges": "0/−1", "eV": {"HSE06": 0.95, "HISS": 1.38, "TASK": 0.17, "r²SCAN": 0.44}, "against GaN": {"in the gap": ["HSE06", "HISS", "TASK", "r²SCAN"]}, "in_HSE06": {"both_charges_can_be_the_lowest": true, "mass_weighted_distortion_angstrom_root_u": 4.4, "from the edges of GaN, eV": {"over_valence": 0.95, "under_conduction": 2.26}, "from the edges of amorphous SiO₂, eV": {"over_valence": 2.0, "under_conduction": 5.47}, "at the fixed atoms of charge 0": {"vertical_level_eV": 2.38, "relaxation_energy_eV": 1.43}, "at the fixed atoms of charge −1": {"vertical_level_eV": 0.04, "relaxation_energy_eV": 0.91}, "eV in a cell of twice the area": 0.94}}], "U = E(q+1) + E(q−1) − 2E(q), in eV, by q": {"0": {"HSE06": 0.48, "HISS": 0.61, "TASK": 0.79}}, "charge_states": [{"charge": "+1", "formation_energy_eV": {"HSE06": 4.87, "HISS": 4.82}, "in_HSE06": {"net_spin_moment_mu_B": 0, "atoms": [{"atom": "Ga267", "bonds_angstrom": {"O228": 1.744, "O243": 1.797, "O153": 1.825, "O238": 2.047}, "bond_angles_degrees": [89.6, 92.6, 110.4, 113.4, 114.7, 127.4], "iao_charge": 1.22}], "new_bonds_angstrom": {"O153–Ga267": 1.83, "O228–Ga267": 1.74, "O238–O261": 1.45, "O238–Ga267": 2.05, "O243–Ga267": 1.8}, "largest_move_of_a_host_atom_angstrom": {"within 5 Å": 0.99, "beyond": 0.22}, "included_correction_for_periodic_images_eV": 0.14, "near_atoms_angstrom": {"Ga267": [0.15, -0.16, 0.04], "O228": [0.81, 0.99, 1.18], "O238": [-1.4, 0.59, -1.07], "O243": [-0.83, -1.61, 0.41], "O153": [1.18, -0.44, -1.44], "O261": [-2.55, -0.29, -1.0], "Si204": [-2.35, -1.79, -0.02], "Si189": [0.9, 2.57, 1.46], "Ga150": [0.03, -1.29, -2.84], "O242": [0.03, 3.37, 0.33], "O235": [1.0, -2.32, 2.37], "Ga136": [1.95, 0.83, -2.79], "Ga145": [-1.11, 1.63, -2.92], "N129": [0.24, 0.47, -3.59], "O211": [-1.42, -1.24, 3.16], "Si207": [-0.5, -2.56, 2.97], "O214": [-2.16, 2.55, 2.23]}}, "change of HSE06's formation energy in a cell of twice the area, eV": 0.03}, {"charge": "0", "formation_energy_eV": {"HSE06": 5.34, "HISS": 5.59, "r²SCAN": 5.21}, "in_HSE06": {"net_spin_moment_mu_B": 1, "atoms": [{"atom": "Ga267", "bonds_angstrom": {"O228": 1.764, "O243": 1.794, "O153": 1.858, "O238": 1.978}, "bond_angles_degrees": [97.0, 104.1, 107.8, 110.3, 111.8, 122.8], "iao_charge": 1.2}, {"atom": "O238", "bonds_angstrom": {"Ga145": 1.92, "Ga267": 1.978}, "bond_angles_degrees": [126.7], "iao_charge": -0.41, "iao_charge_in_the_clean_stack": -0.88}], "new_bonds_angstrom": {"O153–Ga267": 1.86, "O228–Ga267": 1.76, "O238–Ga267": 1.98, "O243–Ga267": 1.79}, "largest_move_of_a_host_atom_angstrom": {"within 5 Å": 0.6, "beyond": 0.17}, "hirshfeld_spins": {"O238": 0.81}, "hyperfine_couplings_MHz": [{"atom": "O238", "isotope": "O-17", "isotropic": -55.8, "principal_values": [-316.6, 73.2, 75.9]}, {"atom": "O261", "isotope": "O-17", "isotropic": -43.1, "principal_values": [-84.6, -22.4, -22.2]}, {"atom": "Ga145", "isotope": "Ga-69", "isotropic": -80.3, "principal_values": [-83.9, -79.6, -77.5]}, {"atom": "Ga267", "isotope": "Ga-69", "isotropic": -48.6, "principal_values": [-51.7, -48.2, -45.7]}], "localised_orbitals": [{"eV": 1.9, "spin": "down", "filling": 0.0, "share_on_the_near_atoms": 0.94, "largest_shares": {"O238": 0.74}}], "included_correction_for_periodic_images_eV": 0.0, "near_atoms_angstrom": {"Ga267": [0.0, 0.0, 0.0], "O228": [0.83, 1.0, 1.19], "O243": [-0.93, -1.47, 0.45], "O153": [1.11, -0.44, -1.42], "O238": [-1.15, 1.27, -0.98], "Si204": [-2.42, -1.82, -0.07], "O261": [-2.84, -0.55, -1.01], "Ga150": [0.0, -1.3, -2.83], "Si189": [0.93, 2.56, 1.5], "O235": [0.98, -2.31, 2.36], "O242": [0.09, 3.43, 0.4], "Ga136": [1.92, 0.81, -2.77], "Ga145": [-1.08, 1.68, -2.86], "N129": [0.21, 0.46, -3.6], "O211": [-1.45, -1.21, 3.17], "Si207": [-0.52, -2.52, 2.95], "O214": [-2.12, 2.57, 2.24]}}, "change of HSE06's formation energy in a cell of twice the area, eV": 0.0, "higher_forms_without_the_electronic_search": {"r²SCAN": [{"eV_higher": 0.11, "net_spin_moment_mu_B": 1, "new_bonds_angstrom": {"O153–Ga267": 1.88, "O228–Ga267": 1.76, "O238–Ga267": 1.91, "O243–Ga267": 1.78}}, {"eV_higher": 0.24, "net_spin_moment_mu_B": 1, "new_bonds_angstrom": {"Ga150–O243": 2.12, "O153–Ga267": 1.94, "O228–Ga267": 1.77, "O238–Ga267": 1.78, "O243–Ga267": 1.9}}]}}, {"charge": "−1", "formation_energy_eV": {"HSE06": 6.3, "HISS": 6.96, "r²SCAN": 5.66}, "in_HSE06": {"net_spin_moment_mu_B": 0, "atoms": [{"atom": "Ga267", "bonds_angstrom": {"O228": 1.791, "O238": 1.802, "O243": 1.822, "O153": 1.924}, "bond_angles_degrees": [101.8, 101.8, 108.4, 111.1, 112.7, 119.0], "iao_charge": 1.16}], "new_bonds_angstrom": {"O153–Ga267": 1.92, "O228–Ga267": 1.79, "O238–Ga267": 1.8, "O243–Ga267": 1.82}, "largest_move_of_a_host_atom_angstrom": {"within 5 Å": 0.32, "beyond": 0.1}, "included_correction_for_periodic_images_eV": 0.15, "near_atoms_angstrom": {"Ga267": [-0.14, 0.17, -0.12], "O228": [0.73, 1.0, 1.21], "O243": [-1.04, -1.37, 0.23], "O153": [1.15, -0.41, -1.42], "O238": [-1.12, 1.34, -1.08], "Ga150": [0.02, -1.26, -2.78], "Si189": [0.94, 2.54, 1.53], "Si204": [-2.51, -1.94, -0.09], "O235": [0.97, -2.31, 2.36], "Ga145": [-1.06, 1.69, -2.81], "Ga136": [1.91, 0.81, -2.75], "O242": [0.16, 3.54, 0.52], "O261": [-3.36, -0.94, -1.04], "N129": [0.24, 0.47, -3.63], "O211": [-1.42, -1.19, 3.18], "Si207": [-0.52, -2.51, 2.96], "O214": [-2.07, 2.59, 2.26]}}, "change of HSE06's formation energy in a cell of twice the area, eV": -0.01, "higher_forms_without_the_electronic_search": {"HSE06": [{"eV_higher": 0.09, "net_spin_moment_mu_B": 0, "new_bonds_angstrom": {"O153–Ga267": 1.93, "O228–Ga267": 1.79, "O238–Ga267": 1.81, "O243–Ga267": 1.82}, "broken_bonds_angstrom": {"Ga149–O152": 3.03}}], "r²SCAN": [{"eV_higher": 0.1, "net_spin_moment_mu_B": 0, "new_bonds_angstrom": {"O153–Ga267": 1.93, "O228–Ga267": 1.79, "O238–Ga267": 1.81, "O243–Ga267": 1.83}, "broken_bonds_angstrom": {"Ga149–O152": 3.05}}]}}], "to_add_to_HSE06's_formation_energies_eV": {"with Si from amorphous SiO₂ that is in equilibrium with the element O": -8.58}, "charges_tried_and_not_held": {"r²SCAN": {"+3": "a hole lay in the stack's own filled states, wholly or in part", "+2": "a hole lay in the stack's own filled states, wholly or in part", "+1": "a hole lay in the stack's own filled states, wholly or in part"}}, "agreement_of_the_functionals": {"formation_energies_of_one_sign": "3 of 3"}, "run_times": ["r²SCAN relaxation in our DFT code, 8 runs (266 atoms): 59 to 597 s each on 16 vCPUs (AMD EPYC, AMD EPYC 9755, Intel Xeon, Intel Xeon 6975P-C).", "search of the defect's forms with the learned potential PET-MAD, 2 runs (266 atoms): 349 to 381 s each on 16 vCPUs (AMD EPYC).", "r²SCAN single point with a search for lower states in our DFT code, 3 runs (266 atoms): 200 to 634 s each on 16 vCPUs (AMD EPYC, Intel Xeon).", "r²SCAN rough single points on the proposed forms in our DFT code, 2 runs (266 atoms): 130 to 290 s each on 16 vCPUs (AMD EPYC, Intel Xeon).", "relaxations with a learned potential, and not DFT, 4 runs (266 atoms): 8 to 15 s each on one shared H100.", "r²SCAN relaxation in our DFT code, 6 runs (266 atoms): 15 to 57 s each on one H100.", "HSE06 relaxation in our DFT code (266 atoms): 371 s on 16 vCPUs (AMD EPYC).", "HSE06 single point with a search for lower states in our DFT code (266 atoms): 41 s on one H200.", "HSE06 relaxation in our DFT code, 8 runs (266 to 532 atoms): 16 to 108 s each on one H100.", "HSE06 single point with a search for lower states in our DFT code, 5 runs (266 atoms): 40 to 104 s each on one H100.", "HISS single point with a search for lower states in our DFT code, 3 runs (266 atoms): 56 to 83 s each on one H100.", "HISS single point with a search for lower states in our DFT code (266 atoms): 93 s on one H200.", "TASK single point with a search for lower states in our DFT code, 3 runs (266 atoms): 12 to 16 s each on one H100.", "TASK single point with a search for lower states in our DFT code (266 atoms): 142 s on 16 vCPUs (AMD EPYC).", "HSE06 relaxation in our DFT code (532 atoms): 36 s on one H200."]}